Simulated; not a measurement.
{"formula": "LiCuVO4", "space_group": "Imma", "property": "relaxed structure and ground state", "method": {"name": "PBEsol", "program": "dft", "in_general": "The crystal is relaxed with density functional theory in a plane-wave PAW code, using PBEsol, a GGA functional, with spin. DFT starts from a learned potential's guess (PET-MAD or PET-OMat) where that lies near the starting structure, and from the starting structure too where the guess goes far. A few collinear magnetic orders are tried wherever a moment survives, and the relaxation keeps the starting symmetry unless such an order lowers it. All this is at 0 K, for perfectly ordered crystals, without zero-point energy, spin–orbit coupling, a Hubbard U or long-range dispersion forces."}, "values": {"volume_Å3_per_atom": 10.08, "density_g_per_cm3": 4.36, "formation_energy_eV_per_atom": -1.851, "band_gap_eV": 0.49, "least_direct_gap_eV": 0.49, "magnetic_order": "antiferromagnetic", "net_spin_moment_μB_per_formula_unit": 0.0, "largest_atomic_spin_moment_μB": 0.56}, "structure": {"cell": {"a": 5.624, "b": 5.717, "c": 8.78}, "sites": [["Li", "4c", 0.25, 0.25, 0.25], ["Cu", "4a", 0, 0, 0], ["V", "4e", 0, 0.25, 0.6158], ["O", "8h", 0, 0.0129, 0.7263], ["O", "8i", 0.235, 0.25, -0.0005]], "relaxed_in": "PBEsol", "starting_structure": "a measured one from the Crystallography Open Database", "before_relaxation": {"space_group": "Imma", "cell": {"a": 5.662, "b": 5.809, "c": 8.758}, "sites": [["Li", "4c", 0.25, 0.25, 0.25], ["Cu", "4a", 0, 0, 0], ["V", "4e", 0, 0.25, 0.614], ["O", "8h", 0, 0.0164, 0.7252], ["O", "8i", 0.2352, 0.25, 0.0007]]}}, "measured": ["Measured at an unlisted temperature: a = 5.662 Å, b = 5.809 Å and c = 8.758 Å (Acta Crystallographica C 45, 1205, 1989; COD 1000251). The relaxed volume is 2.0% smaller. In the measured cell, the relaxed fractional coordinates put every atom within 0.03 Å of its measured place."], "notes_on_the_results": {"notes": ["Relaxed LiCuVO₄: space group Imma, 14 atoms in the primitive cell, 10.08 Å³ per atom, 4.36 g/cm³", "Neighbours: Li has 6 O (4 at 2.07 and 2 at 2.20 Å) [LiO₆ octahedron, angles 86 to 94°]. Cu has 6 O (4 at 1.95 and 2 at 2.40 Å) [CuO₆ octahedron, uneven bonds, angles 86 to 94°]. V has 4 O (2 at 1.67 and 2 at 1.80 Å) [VO₄ tetrahedron]. O1 has 1 V at 1.67 Å, 2 Li at 2.07 Å and 1 Cu at 2.40 Å. O2 has 1 V at 1.80 Å, 2 Cu at 1.95 Å and 1 Li at 2.20 Å. The shortest Li–Li distance is 2.81 Å, Cu–Cu 2.86 Å, Li–Cu 2.97 Å, Cu–V 3.31 Å, Li–V 3.40 Å and V–V 3.51 Å.", "Formation energy: −1.851 eV per atom, from bcc Li (space group Im-3m), fcc Cu (space group Fm-3m), bcc V (space group Im-3m) and O₂ molecules.", "Magnetism: antiferromagnetic, with no net moment. Spins are opposed in half of the Cu–Cu pairs at 2.86 Å. The spins form (011) layers 2.4 Å apart, two up and two down. The moments within atomic spheres, whose radii are about 0.4 of each atom's shortest bond and so grow with it, are Cu ±0.56; O2 ±0.13 and 0.00 μB.", "This is the lowest state found from nine collinear starts. On the structure relaxed from parallel spins, rougher runs with fewer k-points give the states these energies in meV per Cu, by the share of Cu–Cu pairs that are opposed: this order (half at 2.86 Å, half at 5.20 Å and none at 5.63 Å), −14.9; half at 2.86 Å, half at 5.20 Å and all at 5.63 Å, −14.6; none at 2.86 Å, half at 5.20 Å and all at 5.63 Å, 0.0; parallel, 0; all at 2.86 Å, half at 5.20 Å and all at 5.63 Å, +4.4. With each relaxed and with the full k-points, this state lies 16.0 meV per Cu below parallel spins. The list leaves out further states, from +0.8 up.", "Band gap (PBEsol): 0.49 eV, direct. That is in the zone of the magnetic cell, which is twice as large as the crystal's primitive cell and folds its bands."]}, "run_times": {"this_calculation": ["PBEsol single point, 12 runs: from 6 s (14 atoms, 72 k-points, light settings) to 39 s (28 atoms, 54 k-points, spin-polarised, light settings) on 4 vCPUs (AMD EPYC), summing to 3.0 min.", "PBEsol single point, 5 runs (28 atoms, spin-polarised): from 5 s (64 k-points, light settings) to 18 s (192 k-points) on 16 vCPUs, summing to 57 s.", "PBEsol relaxation, 2 runs (spin-polarised): 9 s (14 atoms, 5×5×5 k-mesh, 8 steps) and 13 s (28 atoms, 64 k-points, 5 steps) on 16 vCPUs.", "PBEsol single point with band energies, 2 runs (28 atoms, 192 k-points, spin-polarised): 22 s (bands at 16 k-points) and 52 s (bands at 131 k-points) on 16 vCPUs (AMD EPYC).", "Together these used 53 vCPU-minutes."]}}